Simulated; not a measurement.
{"formula": "Bi2O3", "space_group": "Pm", "property": "relaxed structure and formation energy", "method": {"name": "r²SCAN", "program": "dft", "known_error": "On oxides and halides in our tests, it missed measured formation enthalpies by 0.07 eV per atom and volumes by 1% on average. Its competing phases and elements may have used any of our builds. Put on one zero, their energies agreed within 0.13 meV per atom in nine of ten, but about one magnetic run in fifty ended in another state."}, "notes": ["A learned potential took the relaxation's first steps, and DFT finished it. No distortion of lower symmetry was looked for, except any that an order of spins or orbitals brings, so the crystal may be unstable against one.", "The values with spin–orbit coupling rest on a further run, with no atom moved. All the others leave it out. In our tests on four compounds of Pb, formation energies lay 0.12 eV per atom below measured enthalpies on average without the coupling, and 0.03 below with it.", "The hull is built from a list of measured and predicted phases of these elements, in the same method. Most of those were relaxed by a learned potential and then loosely by DFT, which in a few left the potential's cell as it was.", "Without spin–orbit coupling, which lowers free atoms of Tl, Pb, Bi and Po, the cohesive energy is too high.", "A label such as Bi1 counts that element's sites, in the structure's order.", "The formation energy is relative to rhombohedral Bi and O₂ molecules.", "With spin–orbit coupling a gap in r²SCAN is usually too narrow, so it needn't be nearer the real one than the gap without."], "caution": "Some of these results are doubtful; see the notes after them.", "structure": {"cell": {"a": 4.281, "b": 3.664, "c": 5.568, "beta": 95.67}, "sites": [["Bi", "1a", 0, 0, 0], ["Bi", "1b", 0.4503, 0.5, 0.4603], ["O", "1a", 0.246, 0, 0.6538], ["O", "1a", 0.4627, 0, 0.1867], ["O", "1b", 1.0091, 0.5, 0.2323]], "relaxed_in": "r²SCAN", "before_relaxation": {"source": "a calculated one from the Alexandria database", "space_group": "Pm", "cell": {"a": 4.381, "b": 3.722, "c": 5.723, "beta": 91.48}, "sites": [["Bi", "1a", 0, 0, 0], ["Bi", "1b", 0.4257, 0.5, 0.439], ["O", "1a", 0.2378, 0, 0.6471], ["O", "1a", 0.4524, 0, 0.1697], ["O", "1b", 0.991, 0.5, 0.2302]]}}, "values": {"formation_energy_eV_per_atom": -1.173, "energy_above_hull_meV_per_atom": 111, "cohesive_energy_eV_per_atom": 3.79, "band_gap_eV": 2.15, "gap_is_direct": false, "least_direct_gap_eV": 2.53, "density_g_per_cm3": 8.9, "volume_Å3_per_atom": 17.38, "magnetic_order": "none", "formation_energy_with_spin_orbit_eV_per_atom": -0.999, "band_gap_with_spin_orbit_eV": 1.97, "least_direct_gap_with_spin_orbit_eV": 2.41, "dimensions_of_bonding": 3, "is_polar": true, "nearest_neighbours_Å": {"Bi–O": 2.14}, "neighbours": {"Bi1": "5 O (4 at 2.14 to 2.29 and 1 at 2.62 Å)", "Bi2": "6 O (5 at 2.17 to 2.39 and 1 at 2.82 Å)", "O1": "3 Bi (1 at 2.29 and 2 at 2.34 Å)", "O2": "4 Bi (1 at 2.14, 2 at 2.39 and 1 at 2.62 Å)", "O3": "4 Bi (1 at 2.17, 2 at 2.24 and 1 at 2.82 Å)"}, "shortest_distances_of_other_pairs_Å": {"Bi–Bi": 3.56}, "lowest_mixture_of_other_formulas": [{"formula": "Bi25O38", "space_group": "P1", "share_of_atoms": 0.995, "formation_energy_eV_per_atom": -1.247, "structure_is_from": "the Materials Project"}, {"formula": "Bi", "share_of_atoms": 0.005}], "energy_above_that_mixture_meV_per_atom": 67}, "measured": ["Measured on Bi2O3 (P21/c): band gap 2.8 eV (approximate).", "Measured on Bi2O3 (β, tetragonal, P-421c): band gap 2.58 eV.", "Measured on Bi2O3 (β): band gap 2.75 eV (powder, particles about 150 nm).", "Measured on Bi2O3 (P21/c): cohesive energy 3.61 eV per atom (heats of formation).", "Measured on Bi2O3 (P21/c): cohesive energy 1735.6 kJ/mol (298.15 K, enthalpy of atomisation at 298 K).", "Measured on Bi2O3 (α, P21/c): density 9.39 g/cm³.", "Measured on Bi2O3 (P21/c): density 9.33 g/cm³ (296.45 K).", "Measured on Bi2O3 (monoclinic, P21/c): density 9200 kg/m³.", "Measured on Bi2O3 (monoclinic, P21/c): formation enthalpy -574 kJ/mol (298 K).", "Measured on Bi2O3 (P21/c): formation enthalpy -573.9 kJ/mol.", "Measured on Bi2O3 (P21/c): formation enthalpy -577 kJ/mol (298 K).", "Measured on Bi2O3 (P-421c): volume 16.88 Å³/atom (diffraction).", "Measured on Bi2O3 (P-421c): volume 16.91 Å³/atom (diffraction)."], "notes_on_the_results": {"notes": ["Through its 5 O, Bi1 shares edges with 4 Bi, and corners with 6 Bi (Bi–O–Bi 110 to 128°). Through its 6 O, Bi2 shares edges with 6 Bi, and corners with 4 Bi (Bi–O–Bi 118 to 128°).", "The strongest bonds, judged by their lengths, form a three-dimensional network, which would be layers without the Bi–O bonds of 2.62 Å or more.", "The crystal lies 111 meV per atom above another structure of this formula, a measured one (COD 1526458) in space group P2_1/c. That structure has a formation energy of −1.284 eV per atom and 16.7 Å³ per atom, and is listed with 20 atoms in its primitive cell. On its own mesh of k-points, that structure's gap is 2.8 eV in r²SCAN.", "No moments survive from a start with parallel spins.", "The band gap is indirect, from the zone-boundary point k = (0.5, 0, 0) to a point near k = (0.25, 0.5, 0.31). The least direct gap lies at the zone-boundary point k = (0, 0.5, 0.5). Here k is in the reciprocal axes of the conventional cell.", "Without spin–orbit coupling, a wide gap in r²SCAN of an oxide of Bi is typically within about 10% of the measured edge of absorption."]}, "run_times": {"relaxation_and_ground_state": ["The learned potential PET-MAD, first guess at the structure, which DFT may not use (5 atoms): 15 s on 4 vCPUs (Intel Xeon).", "r²SCAN single point, 2 runs (5 atoms): 7 s (72 k-points) and 12 s (96 k-points, spin-polarised) on 4 vCPUs (Intel Xeon).", "r²SCAN relaxation (5 atoms, 96 k-points, 9 steps): 15 s on 4 vCPUs (Intel Xeon).", "r²SCAN relaxation (5 atoms, 420 k-points, 2 steps): 10 s on 16 vCPUs (Intel Xeon).", "r²SCAN single point with band energies, 2 runs (5 atoms, 96 k-points): 10 s (bands at 21 k-points) and 16 s (bands at 177 k-points) on 4 vCPUs (Intel Xeon).", "r²SCAN+SOC single point with band energies (5 atoms, 72 k-points, bands at 15 k-points): 15 s on 4 vCPUs (Intel Xeon).", "r²SCAN+SOC single point with band energies (5 atoms, 72 k-points, with a search for the band edges over many further k-points): 9 s on 16 vCPUs (Intel Xeon).", "Together these used 11 vCPU-minutes."]}}